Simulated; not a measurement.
{"formula": "SrSnO3", "space_group": "Pm-3m", "property": "electric field gradients and quadrupole couplings", "method": {"name": "r²SCAN", "program": "dft", "known_error": "In our tests on 74 crystals, 83 quadrupole couplings of various elements lay typically 10% from the measured ones, and within 25% four times in five, though small ones can be far off."}, "notes": ["The gradients are for atoms at rest. Vzz is the tensor's principal value of largest size. A coupling is the size of eQVzz/h, for the isotope's tabulated quadrupole moment Q (Stone, IAEA, INDC(NDS)-0833, 2021).", "Spin–orbit coupling is left out, which can move the gradients at and beside Sn. In our tests it moved some heavy elements' by next to nothing, and Bi's in Bi₂Se₃ by over half.", "The remaining notes are on the crystal's structure and ground state.", "The gap of an oxide of Zn, Cd, In or tetravalent Sn in r²SCAN is often half the real one."], "values": {"sites": {"Sr": {"Vzz_1e21_V_per_m2": 0.0}, "Sn": {"Vzz_1e21_V_per_m2": 0.0}, "O": {"Vzz_1e21_V_per_m2": 8.82, "asymmetry": 0.0, "Vzz_axis": "along ⟨100⟩ (towards a neighbouring Sn)", "isotope": "17O", "quadrupole_coupling_size_MHz": 5.46, "highest_NQR_line_MHz": 1.64}}}, "structure": {"cell": {"a": 4.06}, "sites": [["Sr", "1a", 0, 0, 0], ["Sn", "1b", 0.5, 0.5, 0.5], ["O", "3c", 0, 0.5, 0.5]], "relaxed_in": "r²SCAN", "starting_structure": "a calculated one from the Materials Project"}, "ground_state": {"method": "r²SCAN", "program": "dft", "energy_above_hull_meV_per_atom": 35, "magnetic_order": "none"}, "notes_on_the_results": {"notes": ["By Löwdin's projections, O's p orbital along the axis of Vzz holds 1.54 electrons, and the two across it 1.78 each on average. These counts move charge from anions to cations, so they compare only between sites with like neighbours, and to about 0.03 electron. They can explain a change of tens of percent in a gradient, but no smaller one.", "The remaining notes are on the crystal's structure and ground state.", "The crystal lies 35 meV per atom above another structure of this formula, a measured one (COD 9014162) in space group Pnma."]}, "run_times": {"this_property": ["r²SCAN single point with electric field gradients (5 atoms, 9×9×9 k-mesh): 5 s on 4 vCPUs (Intel Xeon).", "r²SCAN single point (5 atoms, 9×9×9 k-mesh): 2 s on 4 vCPUs (AMD EPYC).", "Together these used 28 vCPU-seconds."]}}